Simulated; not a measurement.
{"formula": "CuCoP2O7", "space_group": "P1", "property": "effective masses", "method": {"name": "r²SCAN+U without spin–orbit coupling or phonons, as the bare bands' conductivity masses, averaged over each edge's carriers at 300 K", "program": "The DFT code and BoltzTraP2 26.3.1"}, "notes": ["A carrier's mass is the harmonic mean over directions.", "The distance to the next band is the least at one k-point, among the states within 0.1 eV of the edge.", "The moments are held in their order, which a real crystal may have lost at 300 K. Another order, even of nearly the same energy, can halve or double a heavy mass.", "Values are capped at 50 mₑ. A heavier mass is only rough, and the interpolation's noise can make it far too light.", "These masses can depend strongly on the U, and with the same U two codes differed by a quarter in one of our tests. Real carriers in such a crystal may hop as small polarons, which are left out.", "The remaining notes are on the crystal's structure and ground state.", "r²SCAN binds monovalent Cu in oxides too weakly against divalent Cu and the metal, by about 0.1 eV for each Cu atom in our test against measurement. So it makes Cu₂O unstable against CuO and Cu, though the real one is stable.", "r²SCAN+U can choose the wrong magnetic order, or give one to a crystal that really has none.", "With a U, an order of the d orbitals can distort a crystal far more than it really does."], "caution": "Some of these results are doubtful; see the notes after them.", "values": {"electron_mass_mₑ": 11, "electron_masses_by_direction_mₑ": {"at 28° from c": 4.9, "at 31° from the normal to the bc plane": 15, "at 42° from a": "over 50"}, "electron_density_of_states_mass_mₑ": 12, "effective_density_of_conduction_states_at_300_K_per_cm3": 1.1e+21, "distance_to_the_next_conduction_band_of_its_spin_eV": 2.31, "hole_mass_mₑ": 7.9, "hole_masses_by_direction_mₑ": {"at 29° from the normal to the ac plane": 4.4, "at 26° from a": 10, "at 9° from the normal to the ab plane": 19}, "hole_density_of_states_mass_mₑ": 10, "effective_density_of_valence_states_at_300_K_per_cm3": 8.4e+20, "distance_to_the_next_valence_band_of_its_spin_eV": 0.02}, "structure": {"cell": {"a": 4.557, "b": 5.224, "c": 5.421, "alpha": 101.21, "beta": 100.98, "gamma": 101.15}, "sites": [["Cu", "1a", 0, 0, 0], ["Co", "1a", 0.9878, 0.6484, 0.4092], ["P", "1a", 0.4226, 0.5138, 0.895], ["P", "1a", 0.6028, 0.1022, 0.4764], ["O", "1a", 0.2383, 0.6747, 0.7544], ["O", "1a", 0.2436, 0.3532, 0.0451], ["O", "1a", 0.2897, 0.9331, 0.3097], ["O", "1a", 0.5308, 0.3134, 0.6923], ["O", "1a", 0.7271, 0.6966, 0.0687], ["O", "1a", 0.7855, 0.9341, 0.6195], ["O", "1a", 0.7885, 0.2551, 0.3254]], "relaxed_in": "r²SCAN+U (U = 2.3 eV on Co)", "starting_structure": "a calculated one from the Materials Project"}, "ground_state": {"method": "r²SCAN+U", "program": "dft", "energy_above_hull_meV_per_atom": 25, "magnetic_order": "antiferromagnetic"}, "notes_on_the_results": {"notes": ["Electrons: 4.87 mₑ at 28° from c, 15.2 at 31° from the normal to the bc plane and 75 at 42° from a, with a harmonic mean of 10.5. Their density-of-states mass, with all bands and valleys, is 12.4 mₑ. At the edge's own wavevector, the next band of its spin lies 2.45 eV higher. Among the states within 0.1 eV of the edge, that vertical distance falls to about 2.31 eV.", "The gap of these bands, 1.33 eV, is well under HSE06's, 3.14, but HSE06 can overstate the gaps of such compounds, so either may be the nearer.", "The magnetic cell is twice as large as the crystal's primitive cell. That folds the bands, so the next band can be the same one, brought from another wavevector.", "The remaining notes are on the crystal's structure and ground state.", "The crystal's relaxation began in space group C2 with 11 atoms in the primitive cell, and didn't keep that symmetry.", "The crystal lies 25 meV per atom above another structure of this formula, one built by analogy with a form of ZnCoP₂O₇, in space group P2_1/c.", "The crystal has moments on Cu, which has no U, and in our tests on such compounds the gap in r²SCAN+U was typically a third of HSE06's."], "on_the_method": {"known_error": "We have no test on magnets or on bands as narrow as its electrons' and holes', whose masses depend strongly on the functional and the U, and whose real carriers often hop as small polarons."}}, "run_times": {"this_property": ["r²SCAN+U single point with band energies, 5 runs (22 atoms, 168 k-points, spin-polarised): from 80 s (bands at 122 k-points) to 4.0 min (bands at 308 k-points) on 16 vCPUs, summing to 11 min.", "BoltzTraP2, band interpolation and Boltzmann transport (22 atoms, 10 bands, 390 irreducible k-points): 5 s on 4 vCPUs (AMD EPYC).", "Together these used 2.8 vCPU-hours."]}}